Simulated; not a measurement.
{"material": "amorphous La₀.₉Si₀.₁O₁.₁₃N₀.₂₈ on GaN", "family": "amorphous insulators on GaN and silicon carbide", "design": {"channel": "GaN", "host": "La", "guest": "Si", "share": 0.1, "nitrogen": 0.2}, "what": "one cell of amorphous La₀.₉Si₀.₁O₁.₁₃N₀.₂₈", "formula": "La35N11O44Si4", "method": "Quenched from the melt with the learned potential PET-MAD, which also gave the vibrations, and relaxed with its cell in r²SCAN (our DFT code). The gap with vibrations is from one snapshot, so its difference from the gap at rest is noisy. A gap is at Γ. It passes over one filled level for every 20 anions, and up to as many empty ones that are spread over fewer than ten atoms. The optical permittivity is from r²SCAN in VASP.", "check_against_measurements": {"summary": "Barriers for holes were compared with 18 photoemission values from three groups, mostly of simple oxides on GaN. A change of insulator within one group's values was 0.63 eV off, against 1.03 eV for predicting no change, but among the metal oxides alone it was hardly better than predicting no change. Barriers for electrons failed the same check (1.6 eV off, no better than no change), and oxynitrides, the interface's own dipole and the other properties are unchecked.", "properties": {"barrier for holes": {"bar": "missed, with an error in a change of 0.63 eV, where 0.5 was allowed and predicting no change gives 1.03", "least_change_taken_as_resolved": "0.65 eV"}}, "failed": {"barrier for electrons": "an error in a change of 1.63 eV, against a bar of 0.50 and 1.60 for predicting no change"}}, "known_limit": "Against 12 measured cases on GaN and SiC, ten of this method's conduction edges were within about 0.8 eV, as often high as low. MgO's was about 3 eV too low, and that of an oxide of Al and Ti 1.5 eV too high. So a change in the barrier for electrons between insulators was no better than predicting none.", "caveats": ["By our own rule, a cell is partly crystallised if its cations' strongest Bragg peak is over half a perfect crystal's. Glassy ones have 0.15 to 0.4 of it, and some lie between.", "The hybrid's gaps of these glasses can miss those of real films by about 2 eV either way. Silica's is 9.9 eV against a measured 8.9 (Afanas'ev and Stesmans, 2000), and MgO's barriers on GaN are 2.3 eV for holes and 0.1 for electrons, against a measured 1.2 and 2.8 (Supardan and colleagues, 2019)."], "quench_ps": 13.8, "partly_crystallised": false, "density_g_cm3": 5.723, "optical_permittivity_zz": 4.619, "gap_ev": {"r2scan": 2.51, "hse06": 3.274, "dielectric_dependent_pbe0": 3.758, "dielectric_dependent_pbe0_with_vibrations": 3.589}, "cations": {"La": {"anions_around": 6.0, "median_bond_angstrom": 2.462}, "Si": {"anions_around": 4.0, "median_bond_angstrom": 1.679}}, "largest_force_left_ev_angstrom": 0.028, "structure_from_learned_potential": {"lattice_angstrom": [[11.924, 0.0, 0.0], [0.0, 11.924, 0.0], [0.0, 0.0, 11.924]], "sites_fractional": [["La", 0.5013, 0.5838, 0.1839], ["La", 0.2541, 0.6972, 0.6315], ["O", 0.0937, 0.7083, 0.4951], ["La", 0.2051, 0.437, 0.3433], ["O", 0.7864, 0.3236, 0.1573], ["N", 0.4044, 0.4641, 0.319], ["N", 0.8703, 0.8841, 0.5478], ["La", 0.2896, 0.3577, 0.0134], ["O", 0.1862, 0.2977, 0.8447], ["La", 0.072, 0.9114, 0.569], ["N", 0.0808, 0.4042, 0.0602], ["O", 0.0994, 0.7516, 0.7217], ["La", 0.0213, 0.5913, 0.0811], ["Si", 0.5511, 0.9038, 0.0959], ["O", 0.6754, 0.4599, 0.7921], ["O", 0.7174, 0.3792, 0.4691], ["O", 0.4068, 0.7195, 0.3718], ["N", 0.3309, 0.1581, 0.9906], ["O", 0.4663, 0.8837, 0.9845], ["Si", 0.5046, 0.8441, 0.8549], ["La", 0.9837, 0.2553, 0.1576], ["O", 0.3418, 0.0971, 0.7383], ["La", 0.759, 0.7501, 0.1516], ["N", 0.2928, 0.2974, 0.2131], ["La", 0.0412, 0.9385, 0.1576], ["O", 0.1705, 0.6877, 0.1709], ["La", 0.924, 0.3237, 0.513], ["O", 0.8815, 0.5431, 0.494], ["O", 0.5906, 0.7185, 0.5647], ["La", 0.1558, 0.1553, 0.3976], ["La", 0.8013, 0.052, 0.9787], ["La", 0.7159, 0.8578, 0.6631], ["La", 0.6358, 0.1777, 0.1996], ["La", 0.5823, 0.813, 0.3885], ["O", 0.5142, 0.4566, 0.6475], ["O", 0.5135, 0.0139, 0.1635], ["O", 0.9174, 0.7982, 0.0434], ["La", 0.9163, 0.7275, 0.4069], ["O", 0.5907, 0.254, 0.712], ["O", 0.487, 0.2335, 0.3246], ["La", 0.2794, 0.788, 0.0411], ["La", 0.9881, 0.5929, 0.6677], ["La", 0.4159, 0.9589, 0.632], ["O", 0.6811, 0.5716, 0.0646], ["O", 0.6772, 0.9112, 0.0489], ["N", 0.0296, 0.3978, 0.6665], ["La", 0.997, 0.8358, 0.8609], ["O", 0.2666, 0.5373, 0.5156], ["O", 0.8318, 0.9458, 0.8107], ["O", 0.2775, 0.5519, 0.7569], ["O", 0.272, 0.8817, 0.5273], ["O", 0.3766, 0.6106, 0.0187], ["La", 0.005, 0.3687, 0.8712], ["La", 0.325, 0.0991, 0.1708], ["Si", 0.4263, 0.3382, 0.2529], ["N", 0.4783, 0.3755, 0.8689], ["O", 0.711, 0.1348, 0.3607], ["O", 0.577, 0.9718, 0.533], ["O", 0.8017, 0.6716, 0.697], ["O", 0.3898, 0.802, 0.7905], ["La", 0.858, 0.0212, 0.4032], ["La", 0.1892, 0.0983, 0.8639], ["La", 0.457, 0.5583, 0.4725], ["La", 0.9111, 0.1018, 0.7059], ["Si", 0.5632, 0.3808, 0.7533], ["O", 0.5445, 0.7918, 0.1727], ["N", 0.5206, 0.3661, 0.1444], ["O", 0.1394, 0.9104, 0.9743], ["O", 0.6521, 0.1748, 0.9869], ["N", 0.6382, 0.6099, 0.3414], ["O", 0.2601, 0.905, 0.1934], ["O", 0.7733, 0.847, 0.3155], ["O", 0.119, 0.1114, 0.204], ["La", 0.7663, 0.6218, 0.8813], ["La", 0.6538, 0.3773, 0.0079], ["La", 0.6199, 0.2133, 0.5103], ["La", 0.235, 0.3776, 0.6625], ["N", 0.9524, 0.5763, 0.8811], ["O", 0.9408, 0.1769, 0.8957], ["O", 0.5919, 0.7409, 0.8556], ["O", 0.796, 0.1771, 0.5749], ["N", 0.0177, 0.1081, 0.5163], ["O", 0.0652, 0.9897, 0.7502], ["La", 0.2261, 0.7822, 0.3439], ["La", 0.4885, 0.1539, 0.869], ["O", 0.029, 0.3128, 0.3412], ["La", 0.7676, 0.4735, 0.2963], ["O", 0.2283, 0.306, 0.4823], ["La", 0.7012, 0.5525, 0.5757], ["La", 0.4412, 0.5805, 0.845], ["O", 0.893, 0.6172, 0.2329], ["O", 0.0389, 0.8901, 0.3462], ["O", 0.8876, 0.0655, 0.1521], ["O", 0.5521, 0.9541, 0.7912]]}, "structure_after_r2scan": {"lattice_angstrom": [[11.86, 0.098, 0.061], [0.098, 11.753, -0.221], [0.061, -0.221, 12.146]], "sites_fractional": [["La", 0.5, 0.5862, 0.1588], ["La", 0.2652, 0.6722, 0.604], ["O", 0.128, 0.7004, 0.4693], ["La", 0.1948, 0.4367, 0.3492], ["O", 0.777, 0.32, 0.1605], ["N", 0.3795, 0.5004, 0.2878], ["N", 0.8759, 0.8939, 0.5549], ["La", 0.2927, 0.3627, 0.0094], ["O", 0.19, 0.2975, 0.8443], ["La", 0.0758, 0.9135, 0.5678], ["N", 0.0867, 0.3966, 0.0628], ["O", 0.1065, 0.7595, 0.7073], ["La", 0.0203, 0.5888, 0.0862], ["Si", 0.5433, 0.9038, 0.0975], ["O", 0.6847, 0.4567, 0.8025], ["O", 0.7189, 0.3947, 0.471], ["O", 0.3979, 0.736, 0.4666], ["N", 0.331, 0.1625, 0.9802], ["O", 0.4631, 0.8798, 0.9845], ["Si", 0.4976, 0.8388, 0.853], ["La", 0.9807, 0.2534, 0.1634], ["O", 0.344, 0.0982, 0.7261], ["La", 0.7559, 0.7507, 0.166], ["N", 0.3015, 0.2825, 0.2471], ["La", 0.0384, 0.9282, 0.159], ["O", 0.157, 0.7092, 0.1542], ["La", 0.9546, 0.3151, 0.5104], ["O", 0.8975, 0.556, 0.5146], ["O", 0.6354, 0.7018, 0.5604], ["La", 0.1759, 0.1219, 0.3989], ["La", 0.7959, 0.0464, 0.9859], ["La", 0.718, 0.8562, 0.6665], ["La", 0.6247, 0.1896, 0.2052], ["La", 0.5853, 0.7987, 0.4007], ["O", 0.5327, 0.4423, 0.6478], ["O", 0.5087, 0.0242, 0.1566], ["O", 0.9054, 0.7875, 0.0349], ["La", 0.9284, 0.7232, 0.4159], ["O", 0.6137, 0.2447, 0.7209], ["O", 0.5094, 0.3156, 0.3541], ["La", 0.273, 0.7879, 0.0262], ["La", 0.0025, 0.5877, 0.6933], ["La", 0.4047, 0.9441, 0.62], ["O", 0.6866, 0.5687, 0.0617], ["O", 0.6719, 0.8993, 0.0529], ["N", 0.0309, 0.3875, 0.6791], ["La", 0.9977, 0.843, 0.8502], ["O", 0.2919, 0.4984, 0.5158], ["O", 0.8286, 0.9509, 0.8133], ["O", 0.2617, 0.5417, 0.7441], ["O", 0.2608, 0.9535, 0.4811], ["O", 0.3639, 0.603, 0.0002], ["La", 0.0054, 0.3619, 0.878], ["La", 0.3145, 0.0992, 0.1534], ["Si", 0.4224, 0.3603, 0.2532], ["N", 0.4817, 0.3736, 0.8648], ["O", 0.6847, 0.1229, 0.3621], ["O", 0.5728, 0.9531, 0.5441], ["O", 0.8205, 0.6859, 0.7237], ["O", 0.3799, 0.798, 0.7944], ["La", 0.8508, 0.024, 0.4093], ["La", 0.1941, 0.099, 0.855], ["La", 0.4865, 0.5217, 0.448], ["La", 0.8975, 0.1061, 0.7069], ["Si", 0.5766, 0.375, 0.758], ["O", 0.5283, 0.7987, 0.1801], ["N", 0.5068, 0.3638, 0.1354], ["O", 0.1312, 0.9202, 0.9703], ["O", 0.6451, 0.1704, 0.9933], ["N", 0.6199, 0.6069, 0.3194], ["O", 0.2696, 0.9052, 0.1837], ["O", 0.7761, 0.8395, 0.3305], ["O", 0.1137, 0.1079, 0.2099], ["La", 0.7749, 0.6459, 0.9014], ["La", 0.6564, 0.3739, 0.0037], ["La", 0.6252, 0.2295, 0.5135], ["La", 0.2311, 0.3601, 0.6599], ["N", 0.9575, 0.5694, 0.8891], ["O", 0.9174, 0.1811, 0.8957], ["O", 0.5828, 0.7297, 0.8492], ["O", 0.8018, 0.1771, 0.5592], ["N", 0.0217, 0.1046, 0.5037], ["O", 0.0587, 0.0006, 0.7457], ["La", 0.2411, 0.7928, 0.3361], ["La", 0.4924, 0.1487, 0.8621], ["O", 0.9798, 0.3616, 0.3232], ["La", 0.7776, 0.4687, 0.3022], ["O", 0.1653, 0.303, 0.4796], ["La", 0.7249, 0.5428, 0.61], ["La", 0.4312, 0.5745, 0.829], ["O", 0.8936, 0.6227, 0.2425], ["O", 0.0483, 0.8832, 0.3435], ["O", 0.8849, 0.0587, 0.1544], ["O", 0.5465, 0.9468, 0.7906]]}, "run_times": ["r²SCAN and HSE06 on the channel's crystal in our DFT code (4 atoms): 11 s on 16 vCPUs (Intel Xeon).", "melt, quench and vibrations of the glass with PET-MAD, 6 runs (94 atoms): 1,555 to 1,747 s each on 4 vCPUs (AMD EPYC).", "r²SCAN relaxation of the glass in our DFT code, 6 runs (94 atoms): 402 to 794 s each on 16 vCPUs (Intel Xeon).", "levels of the glass in our DFT code, once with HSE06 and twice with dielectric-dependent PBE0, 6 runs (94 atoms): 447 to 612 s each on 16 vCPUs (Intel Xeon).", "melt and quench of the insulator on the channel with PET-MAD, 10 runs (275 atoms): 1,205 to 2,449 s each on 16 vCPUs (AMD EPYC).", "r²SCAN relaxation of the stack in our DFT code, 10 runs (365 atoms): 648 to 1,659 s each on 16 vCPUs (Intel Xeon)."]}